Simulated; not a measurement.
{"formula": "Y8ZnIn3", "space_group": "P6_3mc", "property": "relaxed structure and formation energy", "method": {"name": "r²SCAN", "program": "dft", "known_error": "On alloys and other crystals with few anions or none in our tests, it missed measured formation enthalpies by 0.05 eV per atom and volumes by 1.5% on average. Its competing phases and elements may have used any of our builds. Put on one zero, their energies agreed within 0.13 meV per atom in nine of ten, but about one magnetic run in fifty ended in another state."}, "notes": ["A learned potential took the relaxation's first steps, and DFT finished it. No distortion of lower symmetry was looked for, except any that an order of spins or orbitals brings, so the crystal may be unstable against one.", "The hull is built from a list of measured and predicted phases of these elements, in the same method. Most of those were relaxed by a learned potential and then loosely by DFT, which in a few left the potential's cell as it was.", "In our tests the cohesive energies of 22 transition metals missed by 0.4 eV per atom on average, and a compound carries its elements' errors in proportion.", "The states at the Fermi level are averaged over about 0.1 eV.", "A label such as Y1 counts that element's sites, in the structure's order.", "The formation energy is relative to hcp Y (ferromagnetic in r²SCAN, unlike the real metal; the moments lower that metal by about 40 meV per Y atom), hcp Zn and tetragonal In.", "Our list of phases has no other structure of this formula, so none was compared.", "r²SCAN can give a metal moments that are too large, or that the real one lacks, and can choose the wrong order."], "values": {"formation_energy_eV_per_atom": -0.441, "energy_above_hull_meV_per_atom": 0, "cohesive_energy_eV_per_atom": 3.91, "band_gap_eV": 0.0, "states_at_fermi_level_per_eV_per_atom": 0.58, "unenhanced_sommerfeld_coefficient_mJ_per_K2_per_mol_of_atoms": 1.36, "density_g_per_cm3": 5.55, "volume_Å3_per_atom": 27.95, "magnetic_order": "ferromagnetic", "kind_of_order_is_decided_in_this_method": true, "net_moment_μB_per_formula_unit": 2.4, "dimensions_of_bonding": 3, "is_polar": true, "nearest_neighbours_Å": {"Y–Zn": 2.91, "Y–In": 3.11, "Y–Y": 3.41}, "neighbours": {"Y1": "8 Y (2 at 3.41, 3 at 3.54 and 3 at 3.64 Å) and 6 In (3 at 3.50 and 3 at 3.52 Å)", "Y2": "1 Zn at 2.91 Å, 3 In at 3.19 Å and 6 Y (3 at 3.59 and 3 at 3.64 Å)", "Y3": "1 Zn at 3.02 Å, 4 In (2 at 3.11, 1 at 3.29 and 1 at 3.54 Å) and 6 Y at 3.42 to 3.64 Å", "Y4": "1 Zn at 3.03 Å, 4 In (2 at 3.32 and 2 at 3.77 Å) and 8 Y at 3.42 to 3.64 Å", "Zn": "7 Y (1 at 2.91, 3 at 3.02 and 3 at 3.03 Å)", "In": "11 Y at 3.11 to 3.77 Å"}, "lowest_mixture_of_other_formulas": [{"formula": "Y2In", "space_group": "P6_3/mmc", "share_of_atoms": 0.75, "formation_energy_eV_per_atom": -0.495, "structure_is_from": "the Materials Project"}, {"formula": "Y2Zn", "space_group": "Pnma", "share_of_atoms": 0.25, "formation_energy_eV_per_atom": -0.273, "structure_is_from": "OQMD"}], "energy_above_that_mixture_meV_per_atom": -1}, "structure": {"cell": {"a": 10.651, "c": 6.829}, "sites": [["Y", "2a", 0, 0, 0], ["Y", "2b", "1/3", "2/3", 0.1295], ["Y", "6c", 0.171, 0.829, 0.7656], ["Y", "6c", 0.4766, 0.5234, 0.485], ["Zn", "2b", "1/3", "2/3", 0.7034], ["In", "6c", 0.1661, 0.8339, 0.2471]], "relaxed_in": "r²SCAN", "before_relaxation": {"source": "a guess, made by putting other elements into another crystal's structure, and relaxing or resizing it with learned potentials", "space_group": "P6_3mc", "cell": {"a": 10.611, "c": 6.824}, "sites": [["Y", "2a", 0, 0, 0], ["Y", "2b", "1/3", "2/3", 0.1392], ["Y", "6c", 0.1713, 0.8287, 0.7656], ["Y", "6c", 0.4776, 0.5224, 0.4828], ["Zn", "2b", "1/3", "2/3", 0.7087], ["In", "6c", 0.1652, 0.8348, 0.2467]]}}, "notes_on_the_results": {"notes": ["The relaxed crystal is itself among the listed phases, one built by analogy with a form of Y₈CoIn₃."]}, "run_times": {"relaxation_and_ground_state": ["The learned potential PET-MAD, first guess at the structure, which DFT may not use (24 atoms): 12 s on 4 vCPUs (Intel Xeon).", "r²SCAN single point, 2 runs (24 atoms): 23 s (96 k-points, light settings) and 84 s (36 k-points, spin-polarised) on 4 vCPUs (AMD EPYC).", "r²SCAN single point, 9 runs (spin-polarised): from 21 s (24 atoms, 96 k-points, light settings) to 9.7 min (48 atoms, 144 k-points) on 16 vCPUs (AMD EPYC), summing to 23 min.", "r²SCAN relaxation (24 atoms, 96 k-points, spin-polarised, 5 steps): 89 s on 16 vCPUs (AMD EPYC).", "r²SCAN single point, 2 runs (spin-polarised, light settings): 4.7 min (24 atoms, 96 k-points) and 22 min (48 atoms, 48 k-points) on 16 vCPUs (AMD EPYC).", "r²SCAN single point with band energies (24 atoms, 288 k-points, bands at 68 k-points, spin-polarised): 2.6 min on 16 vCPUs (AMD EPYC).", "Together these used 14 vCPU-hours."]}}